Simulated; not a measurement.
{"material": "amorphous Si₅₂Li₃₅Al₁₃ oxide", "family": "silicate glasses and oxynitrides", "design": {"base": "Si", "second": "Al", "second_percent": 13, "third": "Li", "third_percent": 35, "fourth": null, "fourth_percent": 0, "nitrogen": 0}, "nominal_atomic_percent": {"Al": 5.39, "Li": 14.52, "O": 58.51, "Si": 21.58}, "method": "One cell of this glass, which learned potentials quenched from the melt and DFT then relaxed. One cell's values scatter about the glass's. Springs kept the hot anions from pairing. So fast a quench leaves more disorder than a real glass has, and the composition may really crystallise or unmix. VASP then calculated the cells in r²SCAN+rVV10 at one k-point, without spin. A cell counts as relaxed if no force is over 0.15 eV/Å. A learned potential proposes how the ions follow a strain or a field, and directions in which it slides are pinned. That can leave one cell's modulus a fifth too high. The moduli are Voigt's averages, an upper bound. Neighbours are counted within 1.32 times the cation's usual distance to its three nearest anions, and their means are over the cations. The mean bond length averages each kind of bond's median. The formation energy is from the elements' crystals and molecules, whose runs had their own cutoff and k-meshes, with no correction. The electrons' responses are plain r²SCAN's. The spectrum is of independent electrons on a finer mesh, with the empty bands raised by HSE06's shift. Tauc's line is fitted where α is 30,000 to 200,000 per cm, and no gap is given where it ends well below the cells' lowest transitions. The index is at 633 nm, from ε∞ in a finite field, with that spectrum's dispersion.", "check_against_measurements": {"summary": "Against measurements on dense films and bulk glasses of oxides and oxynitrides, this method's mean error, and its root-mean-square error in a change, were: density 1% low and 5% (45 cases); Young's modulus 18% low and 21% (29 cases); index 1% high and 3% (34 cases); dielectric constant κ 3% low and 37% (76 cases); Tauc gap 13% low and 23% (31 cases, and 1 with no value). Over amorphous materials of all sorts, they were 1% high and 2% for 50 bond lengths, and 1% high and 13% for 53 coordination numbers. No formation energy or thermal conductivity was compared.", "properties": {"density": {"bar": "met", "least_change_taken_as_resolved": "12%"}, "Young's modulus": {"bar": "missed, with an error in a change of 21% (23% among films), against a bar of 11% and 64% for predicting no change", "least_change_taken_as_resolved": "26%"}, "refractive index": {"bar": "missed, with an error in a change of 4.1% among films, against a bar of 3.5% and 19% for predicting no change", "least_change_taken_as_resolved": "7%"}, "dielectric constant κ": {"bar": "missed, with an error in a change of 37% (45% among films), against a bar of 15% and 90% for predicting no change", "least_change_taken_as_resolved": "45%"}, "Tauc gap": {"bar": "missed, with an error in a change of 23%, against a bar of 9% and 39% for predicting no change", "least_change_taken_as_resolved": "26%"}, "mean bond length": {"bar": "missed, with an error in a change of 2.7% among films, against a bar of 2% and 22% for predicting no change", "least_change_taken_as_resolved": "4%"}, "mean coordination number": {"bar": "missed, with an error in a change of 13% (15% among films), against a bar of 10% and 69% for predicting no change", "least_change_taken_as_resolved": "17%"}}}, "atoms_in_the_cell": {"Al": 6, "Li": 14, "O": 58, "Si": 21}, "density_g_per_cm3": 2.353, "youngs_modulus_gpa": 66.398, "mean_coordination": 4.024, "mean_bond_length_angstrom": 1.783, "formation_energy_ev_per_atom": -2.891, "static_dielectric_constant": 6.212, "refractive_index": 1.524, "tauc_gap_ev": 6.595, "bulk_modulus_gpa": 48.902, "shear_modulus_gpa": 26.065, "electronic_dielectric_constant": 2.296, "hse06_gap_between_levels_at_gamma_ev": 5.966, "failures": [], "structure_from_the_learned_potential": {"cubic_cell_side_angstrom": 10.806, "positions_angstrom": {"Al": [[5.799, 3.446, 5.639], [6.581, 0.085, 10.36], [7.755, 3.72, 1.722], [2.843, 4.493, 1.033], [10.665, 4.827, 1.333], [1.792, 2.784, 8.41]], "Li": [[5.911, 9.305, 2.454], [10.163, 2.152, 2.878], [9.88, 10.543, 1.719], [9.42, 4.852, 3.79], [2.75, 9.817, 2.818], [8.685, 2.715, 5.942], [9.536, 10.78, 4.888], [6.536, 7.244, 9.698], [0.236, 0.734, 6.637], [4.082, 7.141, 2.678], [5.409, 2.25, 1.236], [6.986, 8.427, 7.016], [1.953, 6.024, 7.617], [4.119, 1.463, 7.205]], "O": [[7.425, 0.427, 8.862], [3.119, 1.634, 8.733], [9.913, 8.2, 1.72], [1.255, 3.645, 1.17], [9.567, 8.396, 9.954], [0.106, 1.206, 1.314], [4.322, 3.703, 0.567], [3.016, 9.936, 7.428], [6.438, 10.77, 3.672], [5.141, 1.142, 10.487], [9.144, 1.022, 6.741], [10.263, 7.191, 7.691], [7.031, 10.326, 6.304], [2.618, 1.557, 0.513], [0.529, 5.259, 6.414], [2.126, 7.639, 8.941], [6.602, 1.934, 5.384], [10.722, 7.537, 5.013], [4.216, 5.925, 7.122], [3.315, 10.139, 10.098], [5.772, 5.911, 0.384], [0.488, 9.55, 8.294], [4.755, 8.388, 6.194], [4.231, 9.647, 1.738], [8.856, 5.999, 5.773], [6.993, 2.327, 2.514], [8.967, 0.617, 3.241], [4.642, 0.199, 5.719], [10.33, 3.4, 4.779], [7.246, 6.714, 7.863], [4.597, 3.242, 6.908], [5.867, 7.493, 2.549], [7.722, 7.342, 0.629], [0.348, 10.112, 5.372], [5.27, 4.543, 9.063], [4.82, 4.046, 4.34], [6.901, 3.555, 0.188], [1.785, 7.997, 6.454], [7.355, 0.098, 1.162], [1.445, 7.887, 0.806], [7.154, 4.25, 6.415], [0.7, 2.471, 9.717], [9.472, 3.745, 1.99], [2.313, 5.63, 10.651], [3.227, 5.239, 2.546], [5.834, 9.285, 10.314], [2.642, 4.326, 8.304], [1.123, 2.636, 6.775], [8.742, 9.326, 7.667], [6.283, 6.496, 5.491], [7.401, 5.296, 2.405], [9.971, 5.954, 0.179], [1.271, 8.531, 3.265], [3.718, 6.427, 4.648], [2.187, 4.128, 4.784], [3.899, 7.686, 10.805], [2.776, 9.477, 4.741], [0.408, 6.016, 2.533]], "Si": [[6.685, 6.516, 1.636], [5.587, 4.401, 10.632], [3.746, 9.654, 5.986], [1.879, 8.832, 7.849], [4.189, 4.459, 7.884], [7.509, 0.797, 2.626], [3.463, 4.861, 4.088], [4.745, 6.792, 5.848], [4.355, 9.231, 0.205], [0.814, 3.792, 5.636], [8.135, 0.048, 7.476], [6.201, 0.412, 5.223], [1.059, 2.101, 0.449], [7.398, 5.844, 6.538], [9.954, 8.596, 8.42], [10.324, 6.54, 6.199], [9.31, 7.398, 0.399], [0.566, 7.581, 2.168], [3.56, 0.949, 10.137], [1.117, 8.768, 4.975], [2.402, 7.197, 10.507]]}}, "structure_relaxed_by_dft": {"cubic_cell_side_angstrom": 10.783, "positions_angstrom": {"Al": [[5.793, 3.448, 5.62], [6.574, 0.078, 10.333], [7.743, 3.698, 1.716], [2.836, 4.472, 1.024], [10.645, 4.808, 1.338], [1.775, 2.785, 8.397]], "Li": [[5.888, 9.278, 2.486], [10.16, 2.143, 2.909], [9.863, 10.492, 1.728], [9.349, 4.853, 3.794], [2.736, 9.844, 2.811], [8.659, 2.733, 5.951], [9.522, 10.771, 4.903], [6.522, 7.24, 9.676], [0.255, 0.759, 6.617], [4.031, 7.143, 2.626], [5.394, 2.223, 1.241], [6.94, 8.426, 6.983], [1.958, 6.028, 7.587], [4.07, 1.47, 7.153]], "O": [[7.422, 0.433, 8.847], [3.102, 1.633, 8.713], [9.886, 8.189, 1.724], [1.252, 3.627, 1.173], [9.528, 8.372, 9.935], [0.11, 1.183, 1.333], [4.307, 3.671, 0.56], [3.015, 9.934, 7.409], [6.425, 10.739, 3.661], [5.127, 1.123, 10.46], [9.136, 1.027, 6.719], [10.253, 7.167, 7.681], [7.017, 10.313, 6.293], [2.611, 1.54, 0.514], [0.543, 5.251, 6.384], [2.147, 7.623, 8.921], [6.603, 1.942, 5.361], [10.705, 7.539, 5.004], [4.204, 5.923, 7.11], [3.3, 10.1, 10.068], [5.752, 5.882, 0.404], [0.492, 9.528, 8.296], [4.764, 8.381, 6.184], [4.231, 9.653, 1.736], [8.843, 5.989, 5.757], [6.977, 2.313, 2.51], [8.953, 0.597, 3.242], [4.635, 0.217, 5.7], [10.303, 3.391, 4.755], [7.233, 6.716, 7.852], [4.584, 3.243, 6.878], [5.836, 7.465, 2.573], [7.692, 7.326, 0.651], [0.374, 10.112, 5.364], [5.258, 4.534, 9.043], [4.821, 4.051, 4.318], [6.896, 3.538, 0.182], [1.795, 7.98, 6.442], [7.349, 0.086, 1.152], [1.426, 7.87, 0.791], [7.144, 4.243, 6.407], [0.686, 2.454, 9.703], [9.456, 3.719, 1.981], [2.303, 5.608, 10.625], [3.219, 5.238, 2.526], [5.824, 9.256, 10.275], [2.629, 4.321, 8.291], [1.122, 2.633, 6.758], [8.73, 9.307, 7.637], [6.272, 6.478, 5.473], [7.396, 5.272, 2.415], [9.939, 5.935, 0.188], [1.281, 8.514, 3.254], [3.695, 6.425, 4.637], [2.189, 4.105, 4.756], [3.892, 7.661, 0.041], [2.788, 9.456, 4.723], [0.406, 6.001, 2.531]], "Si": [[6.658, 6.492, 1.656], [5.575, 4.379, 10.61], [3.751, 9.643, 5.973], [1.886, 8.821, 7.838], [4.175, 4.453, 7.865], [7.499, 0.782, 2.619], [3.457, 4.861, 4.07], [4.734, 6.785, 5.83], [4.351, 9.211, 0.207], [0.816, 3.783, 5.612], [8.128, 0.053, 7.46], [6.194, 0.422, 5.208], [1.051, 2.084, 0.458], [7.389, 5.839, 6.529], [9.933, 8.574, 8.404], [10.312, 6.529, 6.181], [9.277, 7.381, 0.406], [0.565, 7.566, 2.164], [3.546, 0.936, 10.11], [1.131, 8.76, 4.961], [2.401, 7.176, 10.487]]}}, "run_times": ["melt and quench on the learned potential PET-MAD-S 1.6 (with VASP's single points, to correct its pressure), 6 runs (99 to 101 atoms): 3,367 to 5,909 s each on 4 vCPUs (AMD EPYC, Intel Xeon).", "r²SCAN+rVV10 relaxation in VASP, 6 runs (99 to 101 atoms): 279 to 900 s each on 16 vCPUs (AMD EPYC).", "r²SCAN response to a field in VASP, 4 runs (99 to 101 atoms): 747 to 1,358 s each on 16 vCPUs (AMD EPYC).", "r²SCAN+rVV10 force constants in VASP, 4 runs (99 to 101 atoms): 443 to 1,631 s each on 16 vCPUs (AMD EPYC, Intel Xeon).", "r²SCAN+rVV10 elastic constants in VASP, 6 runs (99 to 101 atoms): 659 to 884 s each on 16 vCPUs (AMD EPYC, Intel Xeon).", "HSE06 levels in VASP, 4 runs (99 to 101 atoms): 108 to 124 s each on 16 vCPUs (AMD EPYC).", "r²SCAN optical spectrum in VASP, 4 runs (99 to 101 atoms): 397 to 581 s each on 16 vCPUs (AMD EPYC, Intel Xeon)."]}